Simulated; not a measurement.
{"material": "amorphous SiO₂/largely crystalline HfO₂ with an oxide layer of 75% In and 25% Sr", "family": "dipole layers between amorphous silica and largely crystalline hafnia", "design": {"dopant": "In", "codopant": "Sr", "share": 25}, "added_cations_1e14_per_cm2": {"In": 5.44, "Sr": 1.81}, "method": "Learned potentials made this structure. NEP89 quenched the two films, and PET-MAD relaxed them, and then, with every mass set to 25 u, melted the middle of the stack at 5000 K, held it at 3200 K for 4.5 ps, cooled it to 1400 K in 9 ps and then to 100 K, and relaxed it. r²SCAN at 500 eV (PAW, Γ point, dipole correction) then relaxed it for up to 12 steps, towards 0.12 eV/Å. Atoms tagged 0 stayed where the potentials put them, and those tagged 2 moved as one body. The undoped stacks' and crystalline oxides' values were calculated beforehand in the DFT code, with the same PAW files. A threshold shift is the vacuum step of a blank, which is the same stack with a layer of HfO₂, less this stack's.", "check_against_measurements": "This method missed its check: for six elements, differences between mean shifts were 0.32 V off, where 0.25 was allowed and predicting no change gives 0.44. That supports a large change's direction, and not its size. The other quantities are unchecked. No measured shift was compared for In. Measured with Sr alone, in other stacks: the most negative of five caps of unknown dose (Kirsch et al., Applied Physics Letters, 2008), whose shifts were 0.25 to 0.6 V in size (Sivasubramani et al., VLSI Symposium 2007).", "limits": "There is no silicon channel, gate metal or fixed charge, and the layer was put at the interface by hand. The potentials have no explicit long-range electrostatics. PET-MAD's energies favour large dipoles more than r²SCAN's do, so it probably exaggerates differences between layers. The slab's free faces can set its gap. The melt's height is fixed by an assumed volume for each oxide, which the added thickness mostly repeats.", "note": "This is one small glass. Its step scatters from glass to glass by 0.6 to 1.2 V, depending on the layer, so only the mean of many is a prediction. A state's shares are as the DFT code divides it among the atoms, and another division would give other shares.", "zero_of_the_shifts": "The blank only adds HfO₂ to HfO₂, which should shift nothing, yet its vacuum step lies 0.26 ± 0.05 V from that of the stack with no layer, for an unknown cause. So the zero of these shifts is unsure by about that much, and those from the blank were mostly more negative than the measured ones.", "threshold_shift_of_all_cells_V": {"mean": -0.549, "standard_error": 0.076, "cells": 127, "mean_from_the_stack_with_no_layer": -0.278}, "r2SCAN": {"vacuum_step_hafnia_less_silica_eV": -1.21, "slab_gap_eV": 2.847, "highest_filled_state_shares": {"O": 0.94, "Si": 0.01, "Hf": 0.01, "In": 0.04, "Sr": 0.01}, "lowest_empty_state_shares": {"O": 0.48, "Si": 0.0, "Hf": 0.06, "In": 0.4, "Sr": 0.06}, "threshold_shift_V": 0.065, "largest_force_left_eV_per_angstrom": 0.061, "dopants": {"In": {"effective_coordination_number": 4.62, "oxygen_bond_angstrom": 2.113, "share_of_its_oxygens_on_Si": 0.33, "share_of_its_oxygens_on_Hf": 0.67}, "Sr": {"effective_coordination_number": 6.95, "oxygen_bond_angstrom": 2.627, "share_of_its_oxygens_on_Si": 0.38, "share_of_its_oxygens_on_Hf": 0.75}}, "Si_O_Si_bridges": 41, "oxygens_on_one_Si": 14, "O_O_bonds": 0}, "structure_from_the_learned_potentials": {"cell_angstrom": [10.5, 10.5, 29.0], "elements": "O O O O O O O O O Si O O Si Si O Si Si Si O O O O O O O Si O O O O O Si O O O O O O O O O O Si Si Si O Si O O O Si O O O Si Si O O Si Si Si O Si O Si Si O O Si O Si Si O Hf O O Hf Hf Hf O O Hf Hf O O O O Hf O O O O Hf Hf Hf Hf Hf O O O O Hf Hf O O O Hf O Hf O O O Hf Hf O O Hf O O Hf O Hf O O O Hf Hf O O O O O O Hf O O O O O O O O O O O O In Sr Sr In In In O O O O O In O In O O O", "tags": "0110111011010100010100100010011100100001110011011111110100010000010011112111221212211112112211111122211222221222112122222212122111112212221211111111111111111111111", "positions_angstrom": [[2.528, 2.356, 7.767], [2.546, 7.421, 10.863], [9.611, 9.978, 11.032], [9.384, 2.866, 5.494], [2.523, 4.699, 10.454], [0.504, 5.971, 11.649], [9.418, 0.1, 13.877], [5.701, 1.542, 8.152], [3.829, 2.348, 10.124], [2.497, 8.427, 9.608], [9.777, 0.232, 5.764], [10.085, 7.717, 9.851], [1.121, 2.605, 8.541], [8.65, 1.471, 14.102], [4.651, 5.591, 5.224], [5.046, 5.304, 8.378], [5.757, 1.38, 6.539], [10.189, 9.34, 9.689], [10.267, 6.33, 7.58], [9.82, 2.585, 13.897], [6.161, 8.542, 7.882], [0.676, 4.146, 8.384], [7.473, 1.848, 13.089], [8.3, 8.687, 6.212], [2.06, 7.514, 8.365], [2.782, 2.344, 6.148], [2.402, 2.873, 12.406], [6.246, 7.569, 5.439], [6.214, 5.723, 7.347], [6.003, 6.523, 12.643], [1.359, 9.611, 9.697], [9.733, 6.464, 10.781], [2.756, 3.814, 5.46], [6.211, 10.37, 6.065], [7.331, 8.782, 13.026], [10.495, 1.789, 7.699], [9.468, 9.701, 8.218], [2.093, 6.323, 6.055], [4.251, 1.66, 5.926], [4.022, 9.016, 9.435], [1.292, 2.313, 10.128], [6.425, 8.201, 10.538], [6.706, 8.83, 6.385], [8.045, 3.649, 6.08], [5.969, 1.847, 12.451], [6.2, 1.838, 10.802], [3.29, 5.213, 6.043], [5.16, 3.187, 12.845], [8.09, 1.461, 15.664], [4.86, 6.599, 9.302], [2.596, 3.116, 10.826], [5.58, 3.997, 9.193], [5.236, 0.539, 13.107], [8.527, 6.966, 11.789], [1.117, 7.121, 7.094], [7.759, 0.291, 16.766], [1.428, 1.684, 5.499], [7.371, 4.934, 5.252], [9.78, 4.975, 8.346], [2.159, 5.967, 11.457], [6.162, 5.963, 5.741], [6.855, 2.518, 6.104], [9.676, 9.382, 6.648], [8.59, 4.231, 7.52], [10.389, 1.69, 6.068], [5.397, 8.132, 9.263], [3.717, 4.89, 7.573], [0.492, 8.458, 6.402], [6.978, 7.615, 11.945], [9.204, 5.276, 9.825], [5.351, 2.413, 9.533], [5.393, 6.659, 14.175], [3.52, 9.201, 23.776], [3.703, 8.448, 17.349], [2.099, 0.45, 14.576], [9.568, 8.054, 17.678], [1.771, 2.8, 23.346], [1.772, 8.049, 23.343], [0.424, 3.43, 15.299], [7.023, 6.76, 23.712], [1.988, 3.392, 19.338], [3.52, 5.385, 22.245], [5.272, 8.049, 23.344], [10.491, 8.185, 20.028], [6.691, 2.5, 19.261], [3.639, 2.821, 15.435], [6.961, 5.655, 20.102], [0.025, 0.136, 22.245], [4.813, 9.13, 18.945], [1.733, 0.205, 17.811], [0.019, 3.951, 23.769], [5.27, 9.516, 21.956], [2.095, 1.47, 19.451], [5.33, 0.758, 19.196], [5.449, 7.278, 19.666], [8.575, 1.387, 19.64], [3.609, 4.005, 13.775], [4.777, 6.806, 17.786], [0.022, 6.762, 23.712], [3.523, 1.511, 23.718], [1.772, 4.265, 21.954], [8.227, 7.386, 16.226], [2.903, 1.174, 16.232], [8.774, 9.52, 21.952], [1.774, 1.538, 21.764], [8.775, 6.79, 21.758], [8.771, 2.798, 23.338], [0.022, 9.203, 23.77], [8.793, 7.058, 19.576], [7.019, 3.949, 23.765], [5.268, 1.537, 21.758], [7.023, 1.51, 23.709], [0.254, 9.477, 18.51], [1.689, 6.722, 19.668], [5.271, 6.788, 21.76], [1.25, 2.5, 16.781], [5.27, 2.799, 23.339], [8.771, 4.268, 21.951], [8.777, 1.54, 21.756], [0.021, 5.384, 22.244], [1.774, 6.787, 21.76], [7.022, 0.133, 22.243], [0.065, 0.535, 19.944], [3.522, 3.952, 23.771], [2.086, 8.355, 18.604], [7.02, 5.385, 22.243], [3.522, 0.134, 22.249], [10.44, 5.572, 19.997], [1.06, 8.823, 12.839], [4.537, 8.092, 14.142], [3.553, 6.04, 20.062], [3.546, 0.401, 20.22], [1.774, 9.513, 21.952], [8.773, 8.052, 23.34], [6.371, 0.583, 17.471], [3.521, 6.76, 23.715], [0.022, 1.51, 23.715], [5.269, 4.266, 21.949], [3.847, 1.805, 18.14], [7.022, 9.201, 23.769], [4.652, 5.406, 14.818], [9.186, 3.128, 18.858], [9.98, 4.737, 16.391], [7.07, 0.21, 20.173], [7.219, 8.162, 19.584], [6.646, 6.958, 15.168], [0.366, 4.149, 18.337], [0.851, 0.809, 12.34], [3.656, 4.373, 17.497], [0.854, 6.408, 15.856], [7.44, 4.258, 18.655], [9.524, 8.75, 13.035], [2.261, 7.885, 15.933], [4.213, 9.964, 16.091], [8.974, 0.228, 17.894], [2.993, 5.716, 12.777], [9.678, 7.33, 14.897], [2.546, 8.943, 14.18], [7.536, 9.373, 15.943], [5.898, 9.681, 14.456], [8.078, 6.009, 17.787], [1.624, 5.78, 17.805], [1.764, 4.75, 14.849]]}, "structure_after_r2SCAN": {"cell_angstrom": [10.5, 10.5, 29.0], "elements": "O O O O O O O O O Si O O Si Si O Si Si Si O O O O O O O Si O O O O O Si O O O O O O O O O O Si Si Si O Si O O O Si O O O Si Si O O Si Si Si O Si O Si Si O O Si O Si Si O Hf O O Hf Hf Hf O O Hf Hf O O O O Hf O O O O Hf Hf Hf Hf Hf O O O O Hf Hf O O O Hf O Hf O O O Hf Hf O O Hf O O Hf O Hf O O O Hf Hf O O O O O O Hf O O O O O O O O O O O O In Sr Sr In In In O O O O O In O In O O O", "tags": "0110111011010100010100100010011100100001110011011111110100010000010011112111221212211112112211111122211222221222112122222212122111112212221211111111111111111111111", "positions_angstrom": [[2.528, 2.356, 7.767], [2.53, 7.566, 10.83], [9.642, 10.096, 10.969], [9.384, 2.866, 5.494], [2.549, 4.821, 10.374], [0.545, 6.045, 11.631], [9.445, 0.33, 13.8], [5.701, 1.542, 8.152], [3.848, 2.428, 10.108], [2.499, 8.512, 9.538], [9.777, 0.232, 5.764], [10.147, 7.782, 9.852], [1.121, 2.605, 8.541], [8.722, 1.731, 13.987], [4.651, 5.591, 5.224], [5.046, 5.304, 8.378], [5.757, 1.38, 6.539], [10.224, 9.4, 9.658], [10.267, 6.33, 7.58], [9.896, 2.827, 13.715], [6.161, 8.542, 7.882], [0.676, 4.146, 8.384], [7.529, 2.068, 12.985], [8.3, 8.687, 6.212], [2.06, 7.514, 8.365], [2.782, 2.344, 6.148], [2.458, 3.085, 12.369], [6.246, 7.569, 5.439], [6.214, 5.723, 7.347], [6.068, 6.67, 12.648], [1.374, 9.704, 9.573], [9.761, 6.532, 10.768], [2.756, 3.814, 5.46], [6.211, 10.37, 6.065], [7.379, 8.967, 12.924], [10.495, 1.789, 7.699], [9.468, 9.701, 8.218], [2.093, 6.323, 6.055], [4.251, 1.66, 5.926], [4.031, 9.068, 9.364], [1.329, 2.395, 10.134], [6.42, 8.274, 10.506], [6.706, 8.83, 6.385], [8.045, 3.649, 6.08], [6.024, 2.027, 12.373], [6.242, 1.894, 10.743], [3.29, 5.213, 6.043], [5.25, 3.405, 12.706], [8.177, 1.817, 15.542], [4.858, 6.613, 9.296], [2.633, 3.247, 10.78], [5.612, 4.019, 9.179], [5.271, 0.756, 13.055], [8.556, 7.07, 11.749], [1.117, 7.121, 7.094], [7.77, 0.676, 16.641], [1.428, 1.684, 5.499], [7.371, 4.934, 5.252], [9.78, 4.975, 8.346], [2.191, 6.093, 11.382], [6.162, 5.963, 5.741], [6.855, 2.518, 6.104], [9.676, 9.382, 6.648], [8.59, 4.231, 7.52], [10.389, 1.69, 6.068], [5.388, 8.151, 9.248], [3.717, 4.89, 7.573], [0.492, 8.458, 6.402], [7.028, 7.745, 11.909], [9.231, 5.328, 9.826], [5.365, 2.443, 9.5], [5.424, 6.92, 14.142], [3.509, 9.736, 23.611], [3.695, 8.851, 17.206], [2.133, 0.756, 14.429], [9.607, 8.494, 17.502], [1.76, 3.335, 23.181], [1.761, 8.584, 23.179], [0.415, 3.811, 15.111], [7.012, 7.295, 23.548], [1.95, 3.856, 19.121], [3.51, 5.92, 22.081], [5.261, 8.583, 23.18], [10.479, 8.67, 19.883], [6.666, 2.947, 19.079], [3.706, 3.127, 15.31], [6.959, 6.149, 19.946], [0.014, 0.67, 22.08], [4.784, 9.581, 18.79], [1.746, 0.625, 17.658], [0.008, 4.485, 23.605], [5.259, 10.05, 21.792], [2.078, 1.942, 19.281], [5.317, 1.218, 19.017], [5.45, 7.761, 19.506], [8.573, 1.857, 19.485], [3.723, 4.241, 13.653], [4.781, 7.233, 17.64], [0.011, 7.296, 23.547], [3.512, 2.045, 23.554], [1.761, 4.799, 21.789], [8.301, 7.748, 16.097], [2.902, 1.514, 16.079], [8.763, 10.054, 21.788], [1.763, 2.073, 21.599], [8.764, 7.325, 21.593], [8.76, 3.333, 23.174], [0.011, 9.737, 23.605], [8.796, 7.536, 19.42], [7.008, 4.484, 23.6], [5.257, 2.071, 21.593], [7.012, 2.044, 23.544], [0.252, 9.927, 18.366], [1.687, 7.167, 19.5], [5.26, 7.322, 21.596], [1.257, 2.877, 16.555], [5.259, 3.334, 23.174], [8.76, 4.802, 21.786], [8.766, 2.074, 21.592], [0.01, 5.919, 22.079], [1.763, 7.321, 21.596], [7.011, 0.668, 22.078], [0.073, 1.025, 19.784], [3.511, 4.486, 23.607], [2.072, 8.788, 18.447], [7.01, 5.919, 22.079], [3.511, 0.668, 22.085], [10.422, 6.046, 19.834], [1.117, 9.087, 12.73], [4.575, 8.345, 14.006], [3.542, 6.522, 19.915], [3.54, 0.894, 20.057], [1.763, 10.048, 21.787], [8.762, 8.586, 23.176], [6.367, 1.003, 17.294], [3.51, 7.294, 23.551], [0.011, 2.045, 23.551], [5.258, 4.8, 21.785], [3.829, 2.244, 17.962], [7.011, 9.735, 23.604], [4.703, 5.654, 14.789], [9.143, 3.598, 18.7], [9.97, 5.133, 16.181], [7.056, 0.7, 20.008], [7.224, 8.632, 19.342], [6.643, 7.321, 15.14], [0.31, 4.62, 18.156], [0.844, 1.061, 12.286], [3.638, 4.779, 17.248], [0.921, 6.772, 15.656], [7.383, 4.721, 18.509], [9.572, 8.983, 12.918], [2.305, 8.254, 15.771], [4.244, 10.314, 15.932], [8.966, 0.644, 17.78], [3.101, 5.905, 12.657], [9.709, 7.648, 14.726], [2.644, 9.274, 14.008], [7.579, 9.735, 15.845], [5.969, 9.905, 14.378], [8.147, 6.425, 17.662], [1.606, 6.219, 17.633], [1.837, 5.068, 14.727]]}, "run_times": ["melt and quench of 2 cells with the learned potential PET-MAD, 64 runs (163 atoms): 2,027 to 4,912 s each on 4 vCPUs (AMD EPYC, Intel Xeon).", "r²SCAN relaxation, 127 runs (163 atoms): 136 to 1,043 s each on 16 vCPUs (AMD EPYC, Intel Xeon).", "HSE06 single point, 4 runs (163 atoms): 420 to 833 s each on 16 vCPUs (AMD EPYC, Intel Xeon)."]}